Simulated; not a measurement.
{"formula": "Fe5Co6Al", "space_group": "Immm", "property": "surface energy and work function", "of": {"face": "(0 0 1)", "terminations": ["Fe2Co2, with Fe2Co2 at 1.99 Å beneath it as cut", "FeCo2Al, with Fe2Co2 at 2.02 Å beneath it as cut"]}, "method": {"name": "r²SCAN on a slab", "program": "dft", "known_error": "In our r²SCAN tests on four faces of Fe and Ni, work functions were 0.25 to 1.0 eV too low, and Fe's mean surface energy matched measurement; other magnets' are untested."}, "notes": ["The slab was started in the crystal's magnetic order, and no other was tried at the face.", "The surface stress is rough: in our test on one face of a metal, it went from 0.8 to 1.9 N/m with the mesh and the thickness.", "The moments are sizes, for each element's outermost atoms, however deep those lie. Each is within a sphere whose radius is about 0.4 of its atom's shortest bond, so a change in that bond at the face changes the value by that alone.", "The slab's two sides differ, so its energy and stress are their means, and any pair of numbers is in the order of the terminations.", "The slab is bare and stoichiometric. A learned potential (PET-OMat) chose its cut and starting positions, from which r²SCAN relaxed it, with its middle held. A reconstruction may have been missed, and no other thickness was tried.", "The remaining notes are on the crystal's structure and ground state.", "r²SCAN puts the magnetic metals Cr, Fe and Co too low in energy beside many of their compounds, so one that has been made can seem unstable, most of all where that element is among its competing phases.", "r²SCAN can give a metal moments that are too large, or that the real one lacks, and can choose the wrong order."], "structure": {"cell": {"a": 4.015, "b": 5.678, "c": 12.056}, "sites": [["Fe", "2a", 0, 0, 0], ["Fe", "4i", 0, 0, 0.3353], ["Fe", "4j", 0.5, 0, 0.1671], ["Co", "4h", 0, 0.2561, 0.5], ["Co", "8l", 0, 0.2468, 0.169], ["Al", "2d", 0.5, 0, 0.5]], "relaxed_in": "r²SCAN", "starting_structure": "a calculated one from the Alexandria database", "slab": {"atoms": 24, "thickness_A": 12.1, "surface_cell": {"a": 4.02, "b": 5.68, "gamma": 90.0}}}, "values": {"mean_surface_energy_J_per_m2": 2.56, "work_function_eV": [4.93, 4.72], "mean_tensile_surface_stress_averaged_over_directions_N_per_m": 2.3, "outer_atoms_move_out_from_slab_middle_A": [{"Fe": -0.02, "Co": -0.06}, {"Fe": -0.05, "Co": -0.09, "Al": 0.07}], "moment_within_spheres_of_topmost_atoms_μB": [{"Fe": 3.13, "Co": 1.93}, {"Fe": 3.09, "Co": 1.74}], "their_moment_within_spheres_in_the_crystal_μB": [{"Fe": 3.08, "Co": 1.84}, {"Fe": 3.06, "Co": 1.74}]}, "ground_state": {"method": "r²SCAN", "program": "dft", "energy_above_hull_meV_per_atom": 1, "magnetic_order": "ferromagnetic"}, "notes_on_the_results": {"notes": ["The cut breaks 26.3 Fe–Co (2.44 to 2.47 Å), 17.5 Co–Co (2.86 Å), 8.8 Co–Al (2.49 Å), 8.8 Fe–Al (2.82 Å) and 8.8 Fe–Fe (2.84 Å) bonds per nm², for the two new faces together."]}, "run_times": {"this_property": ["The learned potential PET-OMat, first guess at the structure, which DFT may not use (12 atoms): 11 s on 4 vCPUs (AMD EPYC).", "The learned potential PET-OMat, screening and relaxations of candidate slabs, 3 runs (at most 96 atoms): from 22 s (1 face) to 2.6 min (14 faces) on 16 vCPUs (Intel Xeon), summing to 3.6 min.", "r²SCAN relaxation in a fixed cell, 4 runs (spin-polarised, cell with vacuum): from 1.9 min (72 atoms, 21 k-points, 4 steps) to 18 min (48 atoms, 30 k-points, 5 steps) on 16 vCPUs, summing to 26 min.", "r²SCAN relaxation in a fixed cell (24 atoms, 63 k-points, spin-polarised, cell with vacuum, 5 steps): 2.6 min on 4 vCPUs (Intel Xeon 6975P-C).", "r²SCAN single point, 8 runs (spin-polarised): from 2.1 min (12 atoms, 1,456 k-points) to 7.6 min (48 atoms, 56 k-points, cell with vacuum) on 16 vCPUs, summing to 32 min.", "r²SCAN single point (24 atoms, 140 k-points, spin-polarised, cell with vacuum): 6 s on one H100 GPU.", "r²SCAN single point (12 atoms, 1,540 k-points, spin-polarised): 13 min on 4 vCPUs (Intel Xeon Platinum 8259CL).", "Together these used 17 vCPU-hours and 6 s of an H100.", "These runs were for 5 cuts of its faces together."]}}